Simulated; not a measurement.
{"material": "amorphous SiO₂/largely crystalline HfO₂ with an oxide layer of 50% Al and 50% Ra", "family": "dipole layers between amorphous silica and largely crystalline hafnia", "design": {"dopant": "Ra", "codopant": "Al", "share": 50}, "added_cations_1e14_per_cm2": {"Al": 3.63, "Ra": 3.63}, "method": "Learned potentials made this structure. NEP89 quenched the two films, and PET-MAD relaxed them, and then, with every mass set to 25 u, melted the middle of the stack at 5000 K, held it at 3200 K for 4.5 ps, cooled it to 1400 K in 9 ps and then to 100 K, and relaxed it. r²SCAN at 500 eV (PAW, Γ point, dipole correction) then relaxed it for up to 12 steps, towards 0.12 eV/Å. Atoms tagged 0 stayed where the potentials put them, and those tagged 2 moved as one body. The undoped stacks' and crystalline oxides' values were calculated beforehand in the DFT code, with the same PAW files. A threshold shift is the vacuum step of a blank, which is the same stack with a layer of HfO₂, less this stack's.", "check_against_measurements": "This method missed its check: for six elements, differences between mean shifts were 0.32 V off, where 0.25 was allowed and predicting no change gives 0.44. That supports a large change's direction, and not its size. The other quantities are unchecked. Measured with Al alone, in other stacks: +40 mV for each 10¹⁴/cm² (Suarez-Segovia et al., IEEE Electron Device Letters), and +0.12 V for 0.56 nm of its oxide (Zheng et al., IEEE Transactions on Electron Devices, 2022). No measured shift was compared for Ra.", "limits": "There is no silicon channel, gate metal or fixed charge, and the layer was put at the interface by hand. The potentials have no explicit long-range electrostatics. PET-MAD's energies favour large dipoles more than r²SCAN's do, so it probably exaggerates differences between layers. The slab's free faces can set its gap. The melt's height is fixed by an assumed volume for each oxide, which the added thickness mostly repeats.", "note": "This is one small glass. Its step scatters from glass to glass by 0.6 to 1.2 V, depending on the layer, so only the mean of many is a prediction. A state's shares are as the DFT code divides it among the atoms, and another division would give other shares.", "zero_of_the_shifts": "The blank only adds HfO₂ to HfO₂, which should shift nothing, yet its vacuum step lies 0.26 ± 0.05 V from that of the stack with no layer, for an unknown cause. So the zero of these shifts is unsure by about that much, and those from the blank were mostly more negative than the measured ones.", "threshold_shift_of_all_cells_V": {"mean": -0.494, "standard_error": 0.077, "cells": 127, "mean_from_the_stack_with_no_layer": -0.227}, "r2SCAN": {"vacuum_step_hafnia_less_silica_eV": -0.987, "slab_gap_eV": 4.176, "highest_filled_state_shares": {"O": 0.92, "Si": 0.0, "Hf": 0.04, "Al": 0.0, "Ra": 0.05}, "lowest_empty_state_shares": {"O": 0.56, "Si": 0.02, "Hf": 0.24, "Al": 0.02, "Ra": 0.16}, "threshold_shift_V": -0.352, "largest_force_left_eV_per_angstrom": 0.102, "dopants": {"Al": {"effective_coordination_number": 4.23, "oxygen_bond_angstrom": 1.792, "share_of_its_oxygens_on_Si": 0.25, "share_of_its_oxygens_on_Hf": 0.75}, "Ra": {"effective_coordination_number": 4.82, "oxygen_bond_angstrom": 2.754, "share_of_its_oxygens_on_Si": 0.18, "share_of_its_oxygens_on_Hf": 0.82}}, "Si_O_Si_bridges": 45, "oxygens_on_one_Si": 6, "O_O_bonds": 0}, "structure_from_the_learned_potentials": {"cell_angstrom": [10.5, 10.5, 30.0], "elements": "O Si O O O O Si O O O Si O O O Si O O Si O Si O Si O O O Si O Si Si O Si Si O O O O Si O O O O O Si O O O O O Si Si Si Si O O O O O O O O Si O O Si Si Si O O Si O Si O Hf O O O Hf Hf Hf O O O Hf Hf O O O Hf Hf O O Hf O O O O Hf O O Hf Hf Hf O O O O O O Hf O Hf O O O O O Hf O Hf Hf O Hf O Hf O O O O O O Hf O Hf O O O O O Hf Hf O O O O O Al O Al O O O O Al O Al O Ra Ra Ra O Ra O", "tags": "101011110110010110111010100010111101110000100001001010100100000101101100222222211122122112121111122112221122211121212121212121212211221212111211111111111111111111", "positions_angstrom": [[6.899, 2.414, 13.793], [9.276, 6.598, 9.093], [1.512, 10.396, 10.974], [2.996, 5.014, 5.376], [7.901, 2.78, 11.247], [9.141, 8.445, 11.61], [10.077, 5.054, 12.993], [10.354, 0.155, 12.841], [1.563, 6.036, 7.107], [8.595, 6.186, 10.478], [1.105, 0.969, 12.15], [9.256, 2.443, 7.66], [2.486, 1.594, 9.1], [7.953, 9.87, 13.363], [8.118, 1.306, 7.549], [8.716, 0.342, 10.889], [4.349, 5.569, 12.341], [5.619, 5.34, 8.647], [3.655, 0.87, 11.316], [2.81, 0.354, 10.089], [9.166, 3.72, 13.351], [3.418, 9.474, 7.63], [4.685, 2.976, 12.15], [8.483, 7.932, 8.574], [1.971, 1.403, 13.535], [4.455, 5.193, 6.078], [5.246, 6.572, 5.716], [1.819, 4.564, 6.443], [4.921, 1.346, 12.138], [4.248, 5.209, 7.736], [2.489, 2.806, 14.355], [1.048, 3.72, 10.556], [2.504, 3.959, 13.234], [0.254, 4.816, 11.508], [0.328, 7.123, 9.039], [6.673, 7.153, 11.934], [9.013, 9.942, 12.176], [2.648, 4.106, 10.682], [0.644, 3.569, 8.947], [4.739, 2.2, 7.793], [10.146, 8.079, 6.665], [4.772, 8.794, 7.054], [8.315, 7.079, 11.789], [6.522, 4.073, 8.127], [7.016, 1.912, 6.515], [3.622, 9.763, 9.232], [6.17, 6.789, 8.174], [6.18, 0.881, 11.26], [5.922, 2.996, 7.036], [5.887, 7.631, 6.801], [7.526, 1.367, 10.546], [8.675, 8.676, 7.149], [1.34, 3.105, 15.464], [8.685, 10.321, 7.198], [0.758, 2.324, 11.357], [0.257, 4.085, 6.34], [2.465, 3.141, 6.964], [9.022, 6.312, 13.015], [2.119, 8.528, 7.483], [7.323, 1.287, 8.964], [10.026, 3.853, 7.793], [3.101, 0.407, 6.897], [5.366, 3.873, 5.776], [5.866, 5.731, 11.767], [0.922, 7.451, 7.546], [7.681, 3.374, 12.752], [6.827, 4.726, 12.564], [9.201, 5.213, 8.194], [3.559, 4.162, 12.034], [5.598, 5.31, 10.233], [3.167, 1.871, 7.645], [7.318, 8.254, 6.311], [9.71, 2.335, 23.095], [8.355, 9.338, 24.555], [3.104, 5.834, 24.565], [8.355, 5.834, 24.557], [9.723, 5.833, 23.088], [7.054, 4.082, 24.194], [9.723, 9.336, 23.086], [1.77, 9.342, 20.715], [6.542, 2.633, 17.805], [7.055, 9.4, 20.909], [1.808, 7.584, 24.195], [7.06, 7.585, 24.186], [1.77, 2.313, 20.168], [8.296, 0.598, 22.605], [5.905, 2.337, 24.623], [7.952, 4.031, 17.153], [8.319, 7.686, 20.413], [3.047, 4.077, 22.614], [7.429, 4.85, 18.927], [1.8, 0.586, 24.202], [5.582, 8.76, 15.54], [4.51, 0.546, 18.988], [6.962, 7.759, 18.919], [4.305, 9.331, 20.957], [6.421, 10.214, 14.619], [0.653, 2.335, 24.624], [5.576, 4.082, 22.81], [5.465, 2.29, 19.37], [3.021, 4.066, 20.542], [4.471, 5.835, 23.092], [0.327, 4.082, 22.812], [5.915, 5.84, 24.615], [1.493, 5.191, 20.106], [9.863, 0.741, 19.075], [3.059, 7.587, 22.611], [5.574, 0.589, 22.81], [4.458, 2.336, 23.102], [1.958, 0.136, 18.563], [2.872, 0.509, 20.374], [4.012, 5.888, 20.918], [5.916, 9.333, 24.616], [8.668, 2.259, 16.699], [5.586, 7.586, 22.798], [6.447, 4.304, 15.831], [7.053, 0.588, 24.194], [7.097, 2.361, 20.536], [4.47, 9.336, 23.094], [0.457, 9.302, 18.946], [3.096, 2.338, 24.583], [3.027, 7.696, 20.403], [8.297, 4.076, 22.606], [8.419, 4.043, 20.446], [0.663, 5.838, 24.619], [1.643, 7.514, 18.915], [3.104, 9.338, 24.566], [4.184, 2.264, 21.024], [0.327, 0.589, 22.811], [3.046, 0.598, 22.616], [5.735, 9.282, 19.418], [7.095, 0.264, 18.717], [1.802, 4.082, 24.201], [8.347, 2.337, 24.574], [0.133, 9.199, 16.992], [0.337, 7.585, 22.802], [4.214, 3.809, 18.935], [8.31, 7.587, 22.601], [8.278, 0.552, 20.46], [0.441, 5.829, 18.595], [9.552, 9.299, 20.761], [0.663, 9.332, 24.618], [9.188, 5.853, 20.946], [9.619, 7.428, 18.838], [3.944, 2.794, 15.054], [5.734, 2.8, 15.123], [9.918, 3.79, 18.987], [7.309, 1.114, 17.107], [9.553, 2.305, 21.015], [7.921, 10.274, 16.075], [4.22, 8.077, 18.742], [1.691, 5.426, 17.063], [0.132, 2.26, 19.588], [4.919, 0.546, 13.525], [0.67, 4.749, 15.804], [9.638, 5.162, 16.699], [8.393, 7.77, 16.44], [4.401, 5.794, 17.247], [3.477, 10.092, 16.517], [5.865, 1.201, 15.954], [10.284, 0.783, 15.542], [0.513, 5.423, 14.227]]}, "structure_after_r2SCAN": {"cell_angstrom": [10.5, 10.5, 30.0], "elements": "O Si O O O O Si O O O Si O O O Si O O Si O Si O Si O O O Si O Si Si O Si Si O O O O Si O O O O O Si O O O O O Si Si Si Si O O O O O O O O Si O O Si Si Si O O Si O Si O Hf O O O Hf Hf Hf O O O Hf Hf O O O Hf Hf O O Hf O O O O Hf O O Hf Hf Hf O O O O O O Hf O Hf O O O O O Hf O Hf Hf O Hf O Hf O O O O O O Hf O Hf O O O O O Hf Hf O O O O O Al O Al O O O O Al O Al O Ra Ra Ra O Ra O", "tags": "101011110110010110111010100010111101110000100001001010100100000101101100222222211122122112121111122112221122211121212121212121212211221212111211111111111111111111", "positions_angstrom": [[6.781, 2.28, 13.76], [9.276, 6.598, 9.093], [1.432, 10.334, 10.881], [2.996, 5.014, 5.376], [7.812, 2.696, 11.26], [9.105, 8.342, 11.589], [10.001, 4.926, 13.024], [10.279, 0.023, 12.789], [1.563, 6.036, 7.107], [8.562, 6.139, 10.446], [1.015, 0.856, 12.105], [9.256, 2.443, 7.66], [2.486, 1.594, 9.1], [7.858, 9.726, 13.319], [8.118, 1.306, 7.549], [8.616, 0.238, 10.87], [4.289, 5.457, 12.363], [5.619, 5.34, 8.647], [3.555, 0.802, 11.362], [2.768, 0.331, 10.083], [9.057, 3.622, 13.354], [3.418, 9.474, 7.63], [4.638, 2.859, 12.181], [8.483, 7.932, 8.574], [1.893, 1.217, 13.478], [4.455, 5.193, 6.078], [5.246, 6.572, 5.716], [1.819, 4.564, 6.443], [4.873, 1.219, 12.152], [4.248, 5.209, 7.736], [2.398, 2.564, 14.358], [0.999, 3.645, 10.583], [2.47, 3.798, 13.311], [0.192, 4.726, 11.536], [0.328, 7.123, 9.039], [6.631, 7.062, 11.953], [8.924, 9.836, 12.152], [2.595, 4.01, 10.745], [0.644, 3.569, 8.947], [4.739, 2.2, 7.793], [10.146, 8.079, 6.665], [4.772, 8.794, 7.054], [8.273, 6.983, 11.789], [6.522, 4.073, 8.127], [7.016, 1.912, 6.515], [3.622, 9.763, 9.232], [6.17, 6.789, 8.174], [6.067, 0.795, 11.167], [5.922, 2.996, 7.036], [5.887, 7.631, 6.801], [7.45, 1.293, 10.552], [8.675, 8.676, 7.149], [1.203, 2.812, 15.425], [8.685, 10.321, 7.198], [0.665, 2.232, 11.335], [0.257, 4.085, 6.34], [2.465, 3.141, 6.964], [8.985, 6.219, 13.014], [2.119, 8.528, 7.483], [7.323, 1.287, 8.964], [10.026, 3.853, 7.793], [3.101, 0.407, 6.897], [5.366, 3.873, 5.776], [5.802, 5.648, 11.786], [0.922, 7.451, 7.546], [7.575, 3.265, 12.773], [6.759, 4.64, 12.574], [9.201, 5.213, 8.194], [3.507, 4.033, 12.1], [5.552, 5.292, 10.228], [3.167, 1.871, 7.645], [7.318, 8.254, 6.311], [9.569, 1.828, 23.136], [8.214, 8.832, 24.597], [2.963, 5.328, 24.607], [8.214, 5.328, 24.598], [9.582, 5.327, 23.13], [6.912, 3.576, 24.236], [9.582, 8.83, 23.128], [1.666, 8.87, 20.76], [6.487, 2.128, 17.881], [6.924, 8.906, 20.94], [1.667, 7.078, 24.236], [6.919, 7.079, 24.228], [1.636, 1.804, 20.234], [8.155, 0.092, 22.646], [5.764, 1.83, 24.664], [7.866, 3.542, 17.231], [8.182, 7.175, 20.422], [2.906, 3.571, 22.655], [7.268, 4.34, 19.017], [1.659, 0.08, 24.244], [5.459, 8.339, 15.419], [4.408, 0.07, 19.006], [6.792, 7.239, 18.96], [4.204, 8.833, 21.0], [6.32, 9.847, 14.621], [0.511, 1.828, 24.666], [5.434, 3.576, 22.852], [5.33, 1.82, 19.39], [2.882, 3.564, 20.565], [4.33, 5.329, 23.134], [0.186, 3.576, 22.853], [5.774, 5.334, 24.656], [1.325, 4.601, 20.106], [9.747, 0.24, 19.122], [2.918, 7.081, 22.652], [5.433, 0.082, 22.852], [4.317, 1.83, 23.143], [1.835, -0.324, 18.616], [2.767, 0.026, 20.391], [3.866, 5.39, 20.957], [5.775, 8.827, 24.658], [8.584, 1.802, 16.702], [5.444, 7.08, 22.84], [6.351, 3.883, 15.947], [6.912, 0.081, 24.235], [6.966, 1.836, 20.58], [4.329, 8.83, 23.136], [0.351, 8.813, 18.987], [2.955, 1.831, 24.624], [2.919, 7.212, 20.444], [8.156, 3.57, 22.648], [8.279, 3.531, 20.494], [0.522, 5.332, 24.66], [1.472, 6.989, 19.07], [2.963, 8.832, 24.608], [4.07, 1.772, 21.065], [0.186, 0.083, 22.853], [2.904, 0.092, 22.657], [5.617, 8.795, 19.441], [7.016, -0.268, 18.711], [1.661, 3.576, 24.243], [8.206, 1.83, 24.615], [0.16, 8.676, 17.031], [0.196, 7.079, 22.843], [4.069, 3.313, 18.958], [8.169, 7.081, 22.642], [8.149, 0.045, 20.481], [0.289, 5.355, 18.629], [9.417, 8.788, 20.807], [0.522, 8.826, 24.659], [9.06, 5.351, 20.984], [9.461, 6.961, 18.856], [3.842, 2.492, 15.074], [5.631, 2.431, 15.136], [9.741, 3.265, 19.004], [7.236, 0.652, 17.114], [9.431, 1.799, 21.059], [7.82, 9.832, 16.054], [4.052, 7.636, 18.759], [1.552, 5.049, 17.108], [0.005, 1.763, 19.636], [4.922, 0.344, 13.488], [0.538, 4.424, 15.822], [9.511, 4.732, 16.738], [8.279, 7.304, 16.443], [4.332, 5.32, 17.293], [3.293, 9.498, 16.588], [5.799, 0.827, 15.937], [10.253, 0.309, 15.582], [0.422, 5.224, 14.289]]}, "run_times": ["melt and quench of 2 cells with the learned potential PET-MAD, 64 runs (162 atoms): 1,942 to 4,843 s each on 4 vCPUs (AMD EPYC, Intel Xeon).", "r²SCAN relaxation, 128 runs (162 atoms): 213 to 3,487 s each on 16 vCPUs (AMD EPYC, Intel Xeon).", "HSE06 single point, 4 runs (162 atoms): 489 to 642 s each on 16 vCPUs (AMD EPYC)."]}